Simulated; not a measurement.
{"formula": "MgCd3Te4", "space_group": "Amm2", "property": "lattice thermal conductivity", "of": {"temperature_K": 600}, "method": {"name": "the phonons' Boltzmann equation with three-phonon, four-phonon and isotope scattering, and wave-like tunnelling between branches, on forces from r²SCAN+rVV10", "program": "The DFT code, phono3py 4.13 and FourPhonon 1.3, with our own scripts for the force constants", "known_error": "In our tests near 300 K, some in PBEsol, crystals that were too anharmonic for this method or had imaginary modes came out at 0.3 to 4 times the measured value."}, "notes": ["Mg and Cd are ordered here on sites with like surroundings, over which a real sample may mix them at random. The conductivity is the ordered model's. Scattering by disorder is left out, so the disordered alloy's may be several times lower, above all where it mixes unlike masses.", "Wavevectors q are in the reciprocal axes of the conventional cell.", "The values leave out spin–orbit coupling.", "The remaining notes are on the crystal's structure and ground state.", "The gap in r²SCAN+rVV10 is typically 20 to 30% too narrow, by our tests.", "With spin–orbit coupling a gap in r²SCAN+rVV10 is usually too narrow, so it needn't be nearer the real one than the gap without."], "caution": "Some of these results are doubtful; see the notes after them.", "values": {"conductivity_W_per_m_K": null}, "structure": {"cell": {"a": 4.596, "b": 9.184, "c": 12.992}, "sites": [["Mg", "2a", 0, 0, 0], ["Cd", "2a", 0, 0, 0.498], ["Cd", "4e", 0.5, 0.2488, 0.249], ["Te", "2b", 0.5, 0, 0.1212], ["Te", "2b", 0.5, 0, 0.6239], ["Te", "4d", 0, 0.247, 0.8752]], "relaxed_in": "r²SCAN+rVV10", "starting_structure": "a calculated one, made by putting other elements into a structure from the Materials Project or the Crystallography Open Database and relaxing it with the learned potential PET-OMat"}, "ground_state": {"method": "r²SCAN+rVV10", "program": "dft", "energy_above_hull_meV_per_atom": 2, "magnetic_order": "none"}, "notes_on_the_results": {"notes": ["The conductivity isn't settled, since in displacements as large as thermal motion's at 600 K the cubic forces are 33.4% of the harmonic ones, and we trust force constants of the lattice at rest only up to 30%. Its phonons' widths are on average 5.1% of their frequencies. The fitted force constants give no imaginary phonon.", "The solution itself came to 1.56 W/(m K), as a mean over directions. That and the figures below may be far off, and count as no values. In our tests, crystals that were too anharmonic mostly came out at 0.4 to 0.9 times their measured conductivities, but CuI at 4 times. The force constants were fitted to the forces in 178 randomly displaced supercells, with Born charges found by perturbation theory with r²SCAN.", "By direction, the solution came to 1.62 W/(m K) along a, 1.45 along b and 1.60 along c.", "The heat capacity is 1.20 MJ/(m³ K). In displacements as large as classical thermal motion's, the cubic forces are 33% of the harmonic ones. The strongest bonds set that figure, which says little of a loosely held atom. Over all the modes, most of which carry little heat, the phonons' widths are on average 5.1% of their frequencies, and would be 2.5% without four-phonon scattering. Four-phonon collisions make 43% of the scattering of those that carry the heat.", "Half of the heat is carried by phonons below 23 cm⁻¹, and nine tenths below 60, in a spectrum that reaches 267 and whose widest gap runs from 160 to 238. Half is carried by free paths of over 41 nm, in modes that hold 0.92% of the heat capacity. Half is carried by phonons that are faster than 1.6 km/s, and half by those that live longer than 25 ps. These medians follow whichever modes still carry the heat, so more scattering can raise them.", "By frequency, in steps of 10 cm⁻¹ from zero, the shares of the heat are 13, 30, 25, 11, 6, 6, 2, 1 and 2%, with 5% above 90. By branch, counted from the lowest at each wavevector, the first 6 carry 27, 30, 14, 3, 3 and 3%, and the other 18 together 20%.", "These are the 8 modes with the largest shares of the heat on this mesh of 1,530 wavevectors, each with its number of equivalent wavevectors, its frequency, speed and lifetime, and their joint share: branch 3 at q = (1/17, 0, 0), ×2, 15 cm⁻¹, 3.3 km/s, 71 ps, 1.9%; branch 3 at q = (0, 1/9, 0), ×2, 13 cm⁻¹, 3.2 km/s, 81 ps, 1.9%; branch 2 at q = (0, 0, 1/5), ×2, 9 cm⁻¹, 1.8 km/s, 200 ps, 1.9%; branch 3 at q = (0, 1/9, 1/5), ×4, 23 cm⁻¹, 3.4 km/s, 34 ps, 1.8%; branch 2 at q = (1/17, 1/9, 0), ×4, 10 cm⁻¹, 1.7 km/s, 150 ps, 1.7%; branch 1 at q = (0, 0, 1/5), ×2, 9 cm⁻¹, 1.7 km/s, 180 ps, 1.6%; branch 3 at q = (0, 0, 1/5), ×2, 16 cm⁻¹, 3.1 km/s, 55 ps, 1.6%; branch 2 at q = (1/17, 1/9, 1/5), ×8, 16 cm⁻¹, 1.9 km/s, 54 ps, 1.6%. The modes nearest Γ also stand for the longer waves that the mesh misses, so their shares, and those of the lowest frequencies, depend on the mesh. The four-phonon rates are sampled at random, so the lifetime and share of a mode that is scattered mostly that way can be far off.", "It would be 105% higher without four-phonon scattering, the same with one isotope of each element, and 1% lower by relaxation times, which treat every collision as resisting the flow. The rise without four-phonon scattering is more than those collisions' share suggests, partly since it rests on modes with little other scattering, which are sampled coarsely. Tunnelling between modes gives 7% of it, or 0.11 W/(m K), which is left out of the shares of the heat above. Tunnelling isn't calculated again for any figure in grains, with one isotope or without four-phonon scattering. Our own correction for the longest sound waves, which phono3py's mesh samples poorly, gives 10% of the conductivity. In grains of 100 nm, whose walls scatter every phonon, it is 1.06 W/(m K), or 68% as much.", "At 600 K its phonons are strongly damped. Heat then also shifts their frequencies, which is left out, and can change the value by a third or more.", "A separate calculation of its harmonic spectrum, by frozen waves, found no imaginary mode at its own wavevectors."]}, "run_times": {"this_property": ["Drawing of randomly displaced supercells: 1 s on 4 vCPUs (Intel Xeon).", "r²SCAN+rVV10 single point, 118 runs: from 8 s (40 atoms, 4 k-points) to 26 s (40 atoms, 12 k-points) on 16 vCPUs (AMD EPYC), summing to 26 min.", "r²SCAN+rVV10 single point, 64 runs: from 11 s (24 atoms, 2×2×2 k-mesh) to 32 s (32 atoms, 4 k-points) on 4 vCPUs (AMD EPYC), summing to 22 min.", "r²SCAN DFPT permittivity and Born charges with their ground state (8 atoms, 54 k-points, 250-point k-mesh for the density and further k-points of its own for the field's response): 83 s on 16 vCPUs (AMD EPYC).", "phono3py and FourPhonon, phonon Boltzmann transport with three-phonon scattering and randomly sampled four-phonon processes, after a fit of force constants to given forces (8 atoms, 1,530 three-phonon q-points): 2.9 min on 16 vCPUs (AMD EPYC).", "Together these used 9.7 vCPU-hours."]}}